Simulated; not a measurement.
{"formula": "Sr2BiVO6", "space_group": "Cmc2_1", "property": "second-order optical susceptibility", "method": {"name": "r²SCAN perturbation theory to third order, for the electrons at low frequency with the ions held", "program": "The DFT code, with our own scripts for the figures over directions", "known_error": "In our tests on 17 crystals with gaps over 1.5 eV in r²SCAN, a main entry was typically 15% from the one measured with infrared light and at worst 3 times it, in NaNO₂, and small entries were far rougher."}, "notes": ["The response has local fields but no excitons, and keeps r²SCAN's own gap, which is about 3.4 eV on its k-mesh, though a mesh can miss the band edges.", "d is half of χ⁽²⁾, in Voigt's notation with x, y and z along a, b and c. Symmetry, and Kleinman's at low frequency, gives the entries that aren't listed, and all change sign in the inverted crystal.", "A powder's d is Kurtz and Perry's root mean square over orientations, which ignores phase matching. The largest d is a size, without its sign.", "Miller's ratio is the powder's d over the cube of the mean linear susceptibility.", "Where a cation has a lone pair, as Pb, Bi and Sn can, r²SCAN can greatly overstate the polar distortion, as it did in PbTiO₃ and Sn₂P₂S₆.", "The tests that give the known error had no compound of Bi.", "The values leave out spin–orbit coupling.", "The remaining notes are on the crystal's structure and ground state.", "With spin–orbit coupling a gap in r²SCAN is usually too narrow, so it needn't be nearer the real one than the gap without."], "structure": {"cell": {"a": 9.411, "b": 12.299, "c": 5.716}, "sites": [["Sr", "8b", 0.1968, 0.1094, 0], ["Bi", "4a", 0, 0.4164, 0.0179], ["V", "4a", 0, 0.1846, 0.4513], ["O", "4a", 0, 0.0552, 0.336], ["O", "4a", 0, 0.1874, 0.7507], ["O", "8b", 0.1431, 0.4951, 0.7572], ["O", "8b", 0.1475, 0.2456, 0.3352]], "relaxed_in": "r²SCAN", "starting_structure": "a calculated one from the Open Quantum Materials Database"}, "values": {"powder_d_pm_per_V": 1.31, "largest_d_with_pump_and_harmonic_polarised_alike_pm_per_V": 2.47, "light_polarised_for_that_d": "along c", "d_pm_per_V": {"d33": 2.47, "d31": -1.31, "d32": -1.04}, "refractive_indices_for_light_polarised": {"along a": 1.852, "along b": 1.854, "along c": 2.011}, "miller_ratio_pm_per_V": 0.072}, "ground_state": {"method": "r²SCAN", "program": "dft", "energy_above_hull_meV_per_atom": 0, "magnetic_order": "none"}, "notes_on_the_results": {"notes": ["The remaining notes are on the crystal's structure and ground state.", "Without spin–orbit coupling, a wide gap in r²SCAN of an oxide of Bi is typically within about 10% of the measured edge of absorption."]}, "run_times": {"this_property": ["r²SCAN DFPT Raman tensors and χ⁽²⁾ with their ground state (20 atoms, 12 k-points, 36-point k-mesh for the density and further k-points of its own for the field's response): 3.1 min on 16 vCPUs (AMD EPYC)."]}}